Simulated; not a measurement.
{"formula": "Mg6Ni2Ga", "space_group": "Immm", "property": "relaxed structure and formation energy", "method": {"name": "r²SCAN", "program": "dft", "known_error": "On alloys and other crystals with few anions or none in our tests, it missed measured formation enthalpies by 0.05 eV per atom and volumes by 1.5% on average. Its competing phases and elements may have used any of our builds. Put on one zero, their energies agreed within 0.13 meV per atom in nine of ten, but about one magnetic run in fifty ended in another state."}, "notes": ["A learned potential took the relaxation's first steps, and DFT finished it. No distortion of lower symmetry was looked for, except any that an order of spins or orbitals brings, so the crystal may be unstable against one.", "The hull is built from a list of measured and predicted phases of these elements, in the same method. Most of those were relaxed by a learned potential and then loosely by DFT, which in a few left the potential's cell as it was.", "In our tests the cohesive energies of 22 transition metals missed by 0.4 eV per atom on average, and a compound carries its elements' errors in proportion.", "The states at the Fermi level are averaged over about 0.1 eV.", "A label such as Mg1 counts that element's sites, in the structure's order.", "The formation energy is relative to hcp Mg, ferromagnetic fcc Ni and α-Ga.", "Our list of phases has no other structure of this formula, so none was compared."], "values": {"formation_energy_eV_per_atom": -0.12, "energy_above_hull_meV_per_atom": 78, "cohesive_energy_eV_per_atom": 2.61, "band_gap_eV": 0.0, "states_at_fermi_level_per_eV_per_atom": 0.44, "unenhanced_sommerfeld_coefficient_mJ_per_K2_per_mol_of_atoms": 1.03, "density_g_per_cm3": 3.38, "volume_Å3_per_atom": 18.19, "magnetic_order": "none", "dimensions_of_bonding": 3, "is_polar": false, "nearest_neighbours_Å": {"Ni–Ni": 2.27, "Ni–Ga": 2.47, "Mg–Ni": 2.53, "Mg–Ga": 2.8}, "neighbours": {"Mg1": "3 Ni (1 at 2.57 and 2 at 2.69 Å), 8 Mg at 3.01 to 3.29 Å and 1 Ga at 3.17 Å", "Mg2": "2 Ni at 2.53 and 2.68 Å, 2 Ga at 2.80 and 2.86 Å and 7 Mg at 3.01 to 3.29 Å", "Mg3": "3 Ni (2 at 2.65 and 1 at 2.69 Å), 2 Ga at 2.91 and 3.14 Å and 5 Mg (1 at 2.97, 2 at 3.08 and 2 at 3.11 Å)", "Ni1": "1 Ga at 2.47 Å, 8 Mg (2 at 2.53 and 6 at 2.69 Å) and 1 Ni at 3.06 Å", "Ni2": "1 Ni at 2.27 Å and 8 Mg (2 at 2.57, 4 at 2.65 and 2 at 2.68 Å)", "Ga1": "2 Ni at 2.47 Å (180° apart) and 8 Mg (4 at 2.86 and 4 at 2.91 Å)", "Ga2": "12 Mg (4 at 2.80, 4 at 3.14 and 4 at 3.17 Å) [icosahedron]"}, "lowest_mixture_of_other_formulas": [{"formula": "Mg3Ni2Ga", "space_group": "Fd-3m", "share_of_atoms": 0.667, "formation_energy_eV_per_atom": -0.298}, {"formula": "Mg", "share_of_atoms": 0.333}], "energy_above_that_mixture_meV_per_atom": 78}, "structure": {"cell": {"a": 7.996, "b": 8.762, "c": 9.348}, "sites": [["Mg", "8l", 0, 0.1833, 0.1637], ["Mg", "8m", 0.301, 0, 0.2537], ["Mg", "8n", 0.3144, 0.2854, 0], ["Ni", "4e", 0.1913, 0, 0], ["Ni", "4i", 0, 0, 0.3787], ["Ga", "2b", 0, 0.5, 0.5], ["Ga", "2d", 0.5, 0, 0.5]], "relaxed_in": "r²SCAN", "before_relaxation": {"source": "a calculated one from the Alexandria database", "space_group": "Immm", "cell": {"a": 8.025, "b": 8.764, "c": 9.543}, "sites": [["Mg", "8l", 0, 0.1835, 0.1627], ["Mg", "8m", 0.3018, 0, 0.2525], ["Mg", "8n", 0.3132, 0.2875, 0], ["Ni", "4e", 0.1921, 0, 0], ["Ni", "4i", 0, 0, 0.3768], ["Ga", "2b", 0, 0.5, 0.5], ["Ga", "2d", 0.5, 0, 0.5]]}}, "notes_on_the_results": {"notes": ["No lower state came from starting with parallel or opposed spins."]}, "run_times": {"relaxation_and_ground_state": ["The learned potential PET-OMat, first guess at the structure, which DFT may not use (18 atoms): 10 s on 4 vCPUs (AMD EPYC).", "r²SCAN single point, 4 runs (18 atoms): from 9 s (128 k-points, light settings) to 26 s (108 k-points, light settings) on 4 vCPUs, summing to 70 s.", "r²SCAN single point, 9 runs: from 5 s (18 atoms, 108 k-points, spin-polarised, light settings) to 38 s (36 atoms, 48 k-points, spin-polarised, light settings) on 16 vCPUs, summing to 2.6 min.", "r²SCAN relaxation (18 atoms, 5×5×5 k-mesh, 6 steps): 15 s on 16 vCPUs (Intel Xeon).", "r²SCAN single point with band energies (18 atoms, 144 k-points, bands at 153 k-points): 20 s on 16 vCPUs (AMD EPYC).", "Together these used 57 vCPU-minutes."]}}